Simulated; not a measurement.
{"formula": "Mg8Zn2Al", "space_group": "Immm", "property": "plasma frequency and Fermi velocity", "method": {"name": "r²SCAN", "program": "The DFT code and BoltzTraP2 26.3.1", "known_error": "In our tests on 28 metals, its plasma frequencies missed the measured ones by 13% in the median and were mostly too high, most of all in the magnets Fe and FeSn, at 1.7 and 2.6 times the measured."}, "notes": ["BoltzTraP2 interpolated the bands from 2887 irreducible k-points. The sums over the Fermi surface are at 300 K, without spin–orbit coupling. The plasma frequency is Drude's, unscreened. All electrons are taken to have one mean free path λ, which isn't calculated. Correlations that make electrons heavier are left out."], "structure": {"cell": {"a": 4.519, "b": 7.242, "c": 13.625}, "sites": [["Mg", "4g", 0, 0.2947, 0], ["Mg", "4i", 0, 0, 0.1558], ["Mg", "8l", 0, 0.2228, 0.34], ["Zn", "4j", 0.5, 0, 0.3154], ["Al", "2b", 0, 0.5, 0.5]], "relaxed_in": "r²SCAN", "starting_structure": "a calculated one from the Alexandria database"}, "values": {"plasma_frequency_eV": 5.85, "rms_fermi_velocity_1e5_m_per_s": 9.2, "resistivity_times_mean_free_path_1e-16_ohm_m2": 13.9, "lowest_plasma_frequency_eV": 5.53, "highest_plasma_frequency_eV": 6.18, "resistivity_times_mean_free_path_along_best_axis_1e-16_ohm_m2": 12.6, "resistivity_times_mean_free_path_along_worst_axis_1e-16_ohm_m2": 15.9}, "ground_state": {"method": "r²SCAN", "program": "dft", "energy_above_hull_meV_per_atom": 38, "magnetic_order": "none"}, "notes_on_the_results": {"notes": ["The plasma frequency is 6.18 eV along a, 5.81 along b and 5.53 along c, with a root mean square of 5.85. On their own k-mesh, these sums have 0.31 states per eV and atom at the Fermi level.", "The resistivity times λ is 12.6 × 10⁻¹⁶ Ω m² along a, 13.5 along b and 15.9 along c, with a harmonic mean of 13.9."]}, "run_times": {"this_property": ["r²SCAN single point with band energies, 10 runs (11 atoms, 192 k-points): from 9 s (bands at 65 k-points) to 29 s (bands at 1,444 k-points) on 16 vCPUs, summing to 2.7 min.", "BoltzTraP2, band interpolation and Boltzmann transport, 5 runs (11 atoms, 8 bands): from 9 s (65 irreducible k-points) to 51 s (2,887 irreducible k-points) on 4 vCPUs (AMD EPYC), summing to 99 s.", "Together these used 50 vCPU-minutes."]}}